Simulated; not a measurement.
{"formula": "Sc4IrBi2", "space_group": "I4/mcm", "property": "electric field gradients and quadrupole couplings", "method": {"name": "r²SCAN", "program": "dft", "known_error": "These runs use the DFT code's usual PAW data, as the ground state did."}, "notes": ["Spin–orbit coupling is left out, which can move the gradients at and beside Ir and Bi. In our tests it moved some heavy elements' by next to nothing, and Bi's in Bi₂Se₃ by over half.", "The gradients are those of the magnetic state, whose order, uneven filling of the orbitals or slight distortion can give a site a gradient or an asymmetry that the structure's symmetry forbids. Where it makes a site's atoms differ, the largest is given. An NQR line leaves out the hyperfine field of that order, which would split it."], "caution": "Some of these results are doubtful; see the notes after them.", "values": {"sites": {"Sc": {"Vzz_1e21_V_per_m2": -1.25, "asymmetry": 0.07, "isotope": "45Sc", "quadrupole_coupling_size_MHz": 6.66, "highest_NQR_line_MHz": 1.43}, "Ir": {"Vzz_1e21_V_per_m2": -21.0, "asymmetry": 0.0, "isotope": "191Ir", "quadrupole_coupling_size_MHz": 413, "highest_NQR_line_MHz": 207}, "Bi": {"Vzz_1e21_V_per_m2": 25.6, "asymmetry": 0.06, "Vzz_axis": "along c", "isotope": "209Bi", "quadrupole_coupling_size_MHz": 262, "highest_NQR_line_MHz": 43.6}}}, "structure": {"cell": {"a": 11.081, "c": 5.585}, "sites": [["Sc", "16k", 0.0798, 0.1974, 0], ["Ir", "4a", 0, 0, 0.25], ["Bi", "8h", 0.1441, 0.6441, 0]], "relaxed_in": "r²SCAN", "starting_structure": "a guess, made by putting other elements into another crystal's structure, and relaxing or resizing it with learned potentials"}, "ground_state": {"method": "r²SCAN", "program": "dft", "energy_above_hull_meV_per_atom": 0, "magnetic_order": "ferromagnetic", "kind_of_order_is_decided_in_this_method": false}, "notes_on_the_results": {"notes": ["The gradients are for atoms at rest. Vzz is the tensor's principal value of largest size. A coupling is the size of eQVzz/h, for the isotope's tabulated quadrupole moment Q (Stone, IAEA, INDC(NDS)-0833, 2021, and for Bi arXiv:2503.19488).", "By Löwdin's projections in the DFT code, Bi's p orbital along the axis of Vzz holds 1.32 electrons, and the two across it 1.35 each on average. These counts move charge from anions to cations, so they compare only between sites with like neighbours, and to about 0.03 electron. In our tests an imbalance of under 0.2 electron followed the gradient poorly.", "The gradient at Ir is less sure than the known error says.", "At Sc and Ir, a coarser mesh of k-points may change the gradient by up to a quarter, or by 0.04 × 10²¹ V/m² where it is small.", "The remaining notes are on the crystal's structure and ground state.", "DFT often gives a metal weak moments that the real one lacks, so this one's may not be real.", "Spin–orbit coupling takes the ground state's density of states at the Fermi level from 0.33 to 0.58 per eV per atom. So large a change may come from a sharp peak, and is then unreliable."]}, "run_times": {"this_property": ["r²SCAN single point with electric field gradients (14 atoms, 648 k-points, spin-polarised): 73 s on 16 vCPUs (AMD EPYC).", "r²SCAN single point with electric field gradients on a coarser k-mesh as a check (14 atoms, 320 k-points, spin-polarised): 3.5 min on 4 vCPUs (Intel Xeon).", "r²SCAN single point (14 atoms, 320 k-points, spin-polarised): 48 s on 16 vCPUs (AMD EPYC).", "Together these used 46 vCPU-minutes."]}}